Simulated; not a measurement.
{"subject": "Diffusion of Nb in place of Rh, with one Rh vacancy, along the Σ3 (112)[1-10] symmetric tilt boundary of RhAl (CsCl type)", "series": ["Vacancies, alone or with a guest, diffusing along the Σ3 (112)[1-10] symmetric tilt boundary of RhAl (CsCl type), in which the moving element changes", "Diffusion of Nb in place of Rh, with one Rh vacancy, along grain boundaries of RhAl (CsCl type), in which the boundary changes"], "method": "Plane-wave PAW r²SCAN, at a cutoff of 450 eV, with no spin–orbit coupling, zero-point energy, tunnelling or entropy. The periodic cell has 192 sites and one defect, 9.9 Å from its images. Its size is fixed, as are the atoms at its second boundary, 14.8 Å away. The perfect crystal's cell has 128 sites, and meshes that are about as dense. The perfect crystal's lowest form was also relaxed in r²SCAN in a cell of 432 sites. That changes its lowest energy by -0.15 eV in r²SCAN, and the segregation energies count from there. PBEsol and RPBE take r²SCAN's change. The perfect crystal's barriers are still the smaller cell's. A learned potential proposed the defect's forms and the hops between them, some of several atoms at once, within about 4.5 Å of the boundary. An optimiser of ours then relaxed on r²SCAN's forces the forms that might be lowest, and the forms and saddles of the lowest routes, aiming at 0.03 eV/Å, on 4 k-points and with a Gaussian smearing of 0.25 eV. Those runs had no spin. It passed by those of the host's hops that the potential, corrected by the case's DFT results, put about 0.3 eV or more under their route's top. Hops in which atoms pass from site to site in a ring round the cell, or that take an antisite about half its width from the rest of the defect, were left out. Each relaxed hop was traced from end to end, in steps that move no atom by more than about 1 Å, so a short one may have no points but its ends and its top. No frequencies were calculated. Each energy is a single point on 22 k-points, with a search for lower electronic states, extrapolated from a smearing of 0.15 eV. There the program solves a few k-points and interpolates to the rest, and the search's trials take a coarser mesh. The other methods are such single points on r²SCAN's deciding structures, on 22 k-points, scaled to their own volume of RhAl: PBEsol (360 eV, lengths × 0.9977) and RPBE (360 eV, lengths × 1.0142). Lengths, charges and moments are r²SCAN's. A route is a chain of hops that carries Nb on without end, at least partly along the named direction, and its migration barrier is its highest point over that defect's lowest form. A guest and its vacancy or extra atom travel together, within about half the cell's width, so routes on which they part are left out. Of the host's atoms only Rh was sent from site to site, so forms and routes with antisites weren't sought, though any that turned up count. They could raise or lower the barrier. Each migration barrier counts from the lowest state in its own cell, so where the boundary binds the mover it can have a higher one than the crystal and still carry more.", "known_errors": "In random cases without a gap, a second search, twice as hard and on another potential, changed the easiest direction's value by 0.03 eV on average (2% of the mean value), and by over 0.1 eV in 4 of 32, and the other direction's by 0.02 eV on average (1% of the mean value), and by over 0.1 eV in 3 of 32. In tests, mostly of metals' grain boundaries, a new search in a cell of about twice the area changed the easiest direction's value by 0.15 eV on average (8% of the mean value), and by over 0.1 eV in 7 of 12, and the other direction's by 0.13 eV on average (6% of the mean value), and by over 0.1 eV in 3 of 11. One ordered boundary or interface at 0 K isn't a real one, which is more disordered and has many routes. ", "lab_check": "Too few measurements could be compared to pass or fail our migration barriers in conducting compounds. The mean error of r²SCAN was 1.56 eV for 3 loosely measured activation energies of guests in films of TiN (205% of their size, with all of ours too high). Such measurements disagree widely, and a film may have open gaps between its grains.", "clean_boundary": {"method": "r²SCAN", "crystal": "CsCl type", "sigma": 3, "disorientation_deg": 60.0, "energy_J_m2": 0.646, "excess_volume_A": 0.18, "work_of_separation_J_m2": 3.93, "roomiest_hole_radius_A": 1.9, "roomiest_hole_radius_in_the_bulk_A": 1.67, "repeat_in_coincidence_cells": 1, "found_by": "A search of 1,212 trials on interatomic potentials, ranked by the learned PET-MAD, varied the grains' slide, the boundary's number of atoms and its repeat, at the crystal's composition. r²SCAN relaxed the lowest candidates, and this is the lowest of those that ended soundly, or the simplest that ties with it."}, "doubts": ["Some of these results are doubtful; see the notes after them."], "in_the_perfect_crystal": [{"defect": "Nb in place of Rh, with one Rh vacancy", "searched": {"PET-MAD": {"starts": 20, "forms": 4, "paths": 12}, "r²SCAN": {"forms": 2, "paths": 2}}, "forms": [{"form": "A", "Nb": {"neighbours_A": {"Al": [2.64, 2.64, 2.64, 2.64, 2.64, 2.64, 2.66, 2.66], "Rh": [2.97, 2.98, 3.01, 3.01, 3.04, 3.05]}, "next_atom_beyond_those_A": 4.2, "Voronoi_volume_A3": 14.1, "from_the_nearest_Rh_site_A": 0.05, "Bader_charge_e": -0.39, "moment_muB": 1.21}, "emptiest_Rh_site_before_it_was_emptied": {"neighbours_A": {"Al": [2.58, 2.58, 2.58, 2.58, 2.58, 2.58, 2.58, 2.58], "Rh": [2.98, 2.98, 2.98, 2.98, 2.98, 2.98]}, "next_atom_beyond_those_A": 4.21, "Voronoi_volume_A3": 13.2}, "nearest_atom_to_that_site_now_A": 2.44, "Nb_to_that_A": 4.16, "over_the_lowest_form_eV": {"r²SCAN": 0.0}}, {"form": "B", "Nb": {"neighbours_A": {"Al": [2.62, 2.62, 2.62, 2.62, 2.63, 2.63, 2.63, 2.63], "Rh": [2.99, 2.99, 3.0, 3.0, 3.0]}, "next_atom_beyond_those_A": 4.21, "Voronoi_volume_A3": 14.0, "from_the_nearest_Rh_site_A": 0.02, "Bader_charge_e": -1.05, "moment_muB": 0.96}, "emptiest_Rh_site_before_it_was_emptied": {"neighbours_A": {"Al": [2.58, 2.58, 2.58, 2.58, 2.58, 2.58, 2.58, 2.58], "Rh": [2.98, 2.98, 2.98, 2.98, 2.98, 2.98]}, "next_atom_beyond_those_A": 4.21, "Voronoi_volume_A3": 13.2}, "nearest_atom_to_that_site_now_A": 2.48, "Nb_to_that_A": 3.0, "over_the_lowest_form_eV": {"r²SCAN": 0.83}}], "main_hops": [{"hop": 1, "between_forms": ["B", "B"], "atoms_that_move_A": [["Nb", 3.02]], "Nb_at_the_top": {"neighbours_A": {"Al": [2.45, 2.45, 2.45, 2.45]}, "next_atom_beyond_those_A": 3.32, "Voronoi_volume_A3": 17.9, "Bader_charge_e": -0.45, "moment_muB": 0.65}, "top_over_its_two_ends_eV": {"r²SCAN": [1.72, 1.72]}, "top_over_the_lowest_form_eV": {"r²SCAN": 2.55}}, {"hop": 2, "between_forms": ["A", "B"], "atoms_that_move_A": [["Rh", 3.05]], "Rh_at_the_top": {"neighbours_A": {"Al": [2.32, 2.32, 2.34, 2.34]}, "next_atom_beyond_those_A": 3.26, "Voronoi_volume_A3": 17.0, "Bader_charge_e": -1.77, "moment_muB": 0.01}, "top_over_its_two_ends_eV": {"r²SCAN": [3.73, 2.9]}, "top_over_the_lowest_form_eV": {"r²SCAN": 3.73}}], "lowest_route_in_any_direction": {"hops_in_a_repeat": 5, "repeat_A": 2.98, "highest_hop": 2, "migration_barrier_eV": {"r²SCAN": 3.73, "PBEsol": 3.55, "RPBE": 3.2}}}], "at_the_boundary": [{"defect": "Nb in place of Rh, with one Rh vacancy", "searched": {"PET-MAD": {"starts": 76, "forms": 81, "paths": 307}, "r²SCAN": {"forms": 15, "paths": 13, "further_tops_looked_at": 8}}, "forms": [{"form": "A", "Nb": {"height_A": 0.01, "neighbours_A": {"Al": [2.61, 2.7, 2.71, 2.73, 2.75, 2.76, 2.76, 2.76], "Rh": [2.89, 2.91, 2.91, 2.92, 3.14, 3.17]}, "next_atom_beyond_those_A": 4.13, "Voronoi_volume_A3": 14.9, "from_the_nearest_Rh_site_A": 0.15, "Bader_charge_e": 0.04}, "emptiest_Rh_site_before_it_was_emptied": {"height_A": 1.37, "neighbours_A": {"Al": [2.5, 2.53, 2.53, 2.56, 2.6, 2.66, 2.66], "Rh": [2.75, 2.95, 2.95, 2.97, 3.03, 3.03]}, "next_atom_beyond_those_A": 3.73, "Voronoi_volume_A3": 13.7}, "nearest_atom_to_that_site_now_A": 2.41, "Nb_to_that_A": 4.39, "over_the_lowest_form_eV": {"r²SCAN": 0.0}}, {"form": "B", "Nb": {"height_A": 0.04, "neighbours_A": {"Al": [2.6, 2.66, 2.7, 2.72, 2.75, 2.75, 2.76, 2.76], "Rh": [2.85, 2.86, 2.87, 2.88, 3.15]}, "next_atom_beyond_those_A": 4.06, "Voronoi_volume_A3": 14.7, "from_the_nearest_Rh_site_A": 0.23, "Bader_charge_e": -0.31}, "emptiest_Rh_site_before_it_was_emptied": {"height_A": 2.51, "neighbours_A": {"Al": [2.56, 2.56, 2.57, 2.57, 2.59, 2.59, 2.59, 2.65], "Rh": [2.95, 2.95, 2.98, 2.98, 3.0, 3.05]}, "next_atom_beyond_those_A": 4.19, "Voronoi_volume_A3": 13.3}, "nearest_atom_to_that_site_now_A": 2.42, "Nb_to_that_A": 3.22, "over_the_lowest_form_eV": {"r²SCAN": 0.65}}, {"form": "C", "Nb": {"height_A": 0.03, "neighbours_A": {"Al": [2.59, 2.68, 2.7, 2.73, 2.75, 2.76, 2.76, 2.76], "Rh": [2.82, 2.88, 2.9, 3.16, 3.17]}, "next_atom_beyond_those_A": 4.07, "Voronoi_volume_A3": 15.2, "from_the_nearest_Rh_site_A": 0.18, "Bader_charge_e": -0.24}, "emptiest_Rh_site_before_it_was_emptied": {"height_A": 1.37, "neighbours_A": {"Al": [2.5, 2.53, 2.53, 2.56, 2.6, 2.66, 2.66], "Rh": [2.75, 2.95, 2.95, 2.97, 3.03, 3.03]}, "next_atom_beyond_those_A": 3.73, "Voronoi_volume_A3": 13.7}, "nearest_atom_to_that_site_now_A": 2.43, "Nb_to_that_A": 2.96, "over_the_lowest_form_eV": {"r²SCAN": 0.69}}, {"form": "D", "Nb": {"height_A": 0.98, "neighbours_A": {"Al": [2.64, 2.7, 2.7, 2.72, 2.72, 2.74, 2.86], "Rh": [2.84, 2.85]}, "next_atom_beyond_those_A": 3.15, "Voronoi_volume_A3": 16.7, "from_the_nearest_Rh_site_A": 0.41, "Bader_charge_e": -0.09, "moment_muB": 0.91}, "emptiest_Rh_site_before_it_was_emptied": {"height_A": 1.37, "neighbours_A": {"Al": [2.5, 2.53, 2.53, 2.56, 2.6, 2.66, 2.66], "Rh": [2.75, 2.95, 2.95, 2.97, 3.03, 3.03]}, "next_atom_beyond_those_A": 3.73, "Voronoi_volume_A3": 13.7}, "nearest_atom_to_that_site_now_A": 2.36, "Nb_to_that_A": 2.36, "over_the_lowest_form_eV": {"r²SCAN": 0.78}}, {"form": "E", "Nb": {"height_A": 1.15, "neighbours_A": {"Rh": [2.55, 2.91, 2.98, 3.08, 3.09, 3.21], "Al": [2.65, 2.68, 2.72, 2.72, 2.73, 2.74, 2.74]}, "next_atom_beyond_those_A": 3.38, "Voronoi_volume_A3": 15.0, "from_the_nearest_Rh_site_A": 0.3, "Bader_charge_e": 0.07, "moment_muB": 0.76}, "emptiest_Rh_site_before_it_was_emptied": {"height_A": 0.0, "neighbours_A": {"Al": [2.57, 2.59, 2.62, 2.62, 2.64, 2.64, 2.64, 2.64], "Rh": [3.03, 3.03, 3.03, 3.03, 3.05, 3.05]}, "next_atom_beyond_those_A": 4.21, "Voronoi_volume_A3": 14.0}, "nearest_atom_to_that_site_now_A": 2.46, "Nb_to_that_A": 4.07, "over_the_lowest_form_eV": {"r²SCAN": 1.18}}, {"form": "F", "Nb": {"height_A": 1.12, "neighbours_A": {"Rh": [2.53, 2.89, 2.91, 2.97, 3.11], "Al": [2.67, 2.68, 2.69, 2.72, 2.73, 2.73, 2.77]}, "next_atom_beyond_those_A": 3.49, "Voronoi_volume_A3": 14.9, "from_the_nearest_Rh_site_A": 0.27, "Bader_charge_e": -0.18, "moment_muB": 0.61}, "emptiest_Rh_site_before_it_was_emptied": {"height_A": 2.51, "neighbours_A": {"Al": [2.56, 2.56, 2.57, 2.57, 2.59, 2.59, 2.59, 2.65], "Rh": [2.95, 2.95, 2.98, 2.98, 3.0, 3.05]}, "next_atom_beyond_those_A": 4.19, "Voronoi_volume_A3": 13.3}, "nearest_atom_to_that_site_now_A": 2.36, "Nb_to_that_A": 3.14, "over_the_lowest_form_eV": {"r²SCAN": 1.29}}, {"form": "G", "Nb": {"height_A": 1.12, "neighbours_A": {"Rh": [2.51, 2.98, 3.0, 3.04, 3.18], "Al": [2.67, 2.68, 2.71, 2.71, 2.72, 2.72, 2.78]}, "next_atom_beyond_those_A": 3.53, "Voronoi_volume_A3": 15.4, "from_the_nearest_Rh_site_A": 0.26, "Bader_charge_e": -0.16, "moment_muB": 0.59}, "emptiest_Rh_site_before_it_was_emptied": {"height_A": 0.0, "neighbours_A": {"Al": [2.57, 2.59, 2.62, 2.62, 2.64, 2.64, 2.64, 2.64], "Rh": [3.03, 3.03, 3.03, 3.03, 3.05, 3.05]}, "next_atom_beyond_those_A": 4.21, "Voronoi_volume_A3": 14.0}, "nearest_atom_to_that_site_now_A": 2.55, "Nb_to_that_A": 2.92, "over_the_lowest_form_eV": {"r²SCAN": 1.5}}, {"form": "H", "Nb": {"height_A": 2.45, "neighbours_A": {"Al": [2.63, 2.65, 2.65, 2.65, 2.68, 2.68, 2.68, 2.69], "Rh": [2.92, 2.93, 3.04, 3.05, 3.07]}, "next_atom_beyond_those_A": 4.19, "Voronoi_volume_A3": 14.6, "from_the_nearest_Rh_site_A": 0.06, "Bader_charge_e": -0.58, "moment_muB": 0.77}, "emptiest_Rh_site_before_it_was_emptied": {"height_A": 0.0, "neighbours_A": {"Al": [2.57, 2.59, 2.62, 2.62, 2.64, 2.64, 2.64, 2.64], "Rh": [3.03, 3.03, 3.03, 3.03, 3.05, 3.05]}, "next_atom_beyond_those_A": 4.21, "Voronoi_volume_A3": 14.0}, "nearest_atom_to_that_site_now_A": 2.5, "Nb_to_that_A": 3.02, "over_the_lowest_form_eV": {"r²SCAN": 2.03}}], "main_hops": [{"hop": 1, "between_forms": ["C", "G"], "atoms_that_move_A": [["Nb", 2.84]], "Nb_at_the_top": {"height_A": 0.67, "neighbours_A": {"Al": [2.5, 2.52, 2.52, 2.85], "Rh": [2.52]}, "next_atom_beyond_those_A": 3.26, "Voronoi_volume_A3": 18.5, "Bader_charge_e": -0.21, "moment_muB": 0.48}, "top_over_its_two_ends_eV": {"r²SCAN": [2.18, 1.37]}, "top_over_the_lowest_form_eV": {"r²SCAN": 2.87}}, {"hop": 2, "between_forms": ["B", "H"], "atoms_that_move_A": [["Nb", 3.19]], "Nb_at_the_top": {"height_A": 1.36, "neighbours_A": {"Al": [2.48, 2.49, 2.49, 2.55]}, "next_atom_beyond_those_A": 3.24, "Voronoi_volume_A3": 18.6, "Bader_charge_e": -0.53, "moment_muB": 0.58}, "top_over_its_two_ends_eV": {"r²SCAN": [3.04, 1.66]}, "top_over_the_lowest_form_eV": {"r²SCAN": 3.69}}, {"hop": 3, "between_forms": ["D", "G"], "atoms_that_move_A": [["Rh", 3.09]], "Rh_at_the_top": {"height_A": 0.67, "neighbours_A": {"Al": [2.38, 2.39, 2.47, 2.71], "Nb": [2.42]}, "next_atom_beyond_those_A": 3.24, "Voronoi_volume_A3": 17.4, "Bader_charge_e": -1.92}, "top_over_its_two_ends_eV": {"r²SCAN": [2.97, 2.24]}, "top_over_the_lowest_form_eV": {"r²SCAN": 3.74}}, {"hop": 4, "between_forms": ["F", "E"], "atoms_that_move_A": [["Rh", 3.07]], "Rh_at_the_top": {"height_A": 1.19, "neighbours_A": {"Al": [2.37, 2.37, 2.38, 2.38]}, "next_atom_beyond_those_A": 3.09, "Voronoi_volume_A3": 17.5, "Bader_charge_e": -2.0, "moment_muB": 0.06}, "top_over_its_two_ends_eV": {"r²SCAN": [2.62, 2.73]}, "top_over_the_lowest_form_eV": {"r²SCAN": 3.91}}], "lowest_route_along_[1-10]": {"hops_in_a_repeat": 6, "repeat_A": {"[1-10]": 4.21, "[11-1]": 0.0}, "highest_hop": 3, "migration_barrier_eV": {"r²SCAN": 3.74, "PBEsol": 3.65, "RPBE": 3.29}}, "lowest_route_along_[11-1]": {"hops_in_a_repeat": 13, "repeat_A": {"[1-10]": 4.21, "[11-1]": 5.16}, "highest_hop": 4, "migration_barrier_eV": {"r²SCAN": 3.91, "PBEsol": 3.88, "RPBE": 3.5}}}], "result": {"in the perfect crystal": {"migration_barrier_eV": {"r²SCAN": 3.73, "PBEsol": 3.55, "RPBE": 3.2}}, "along [1-10]": {"migration_barrier_eV": {"r²SCAN": 3.74, "PBEsol": 3.65, "RPBE": 3.29}}, "along [11-1]": {"migration_barrier_eV": {"r²SCAN": 3.91, "PBEsol": 3.88, "RPBE": 3.5}}, "segregation_energy_eV_negative_if_bound": {"r²SCAN": -0.91, "PBEsol": -0.91, "RPBE": -0.83}, "easiest_top_over_the_lowest_state_in_the_perfect_crystal_eV": {"r²SCAN": 2.83, "PBEsol": 2.74, "RPBE": 2.46}, "easiest_direction_less_the_perfect_crystal_eV": {"r²SCAN": 0.01, "PBEsol": 0.1, "RPBE": 0.09}, "agreement": "In PBEsol and RPBE the migration barrier is higher along the boundary. In r²SCAN the difference is within 0.05 eV of zero. They span 0.09 eV, or 90% of the largest.", "with_the_segregation_energy_counted": {"about": "That difference plus the segregation energy is the change in the activation energy of the flux that this defect carries, while it's dilute and in equilibrium with the perfect crystal. A strongly bound one soon fills its sites, and then gains less. Another defect may carry more.", "easiest_direction_less_the_perfect_crystal_eV": {"r²SCAN": -0.9, "PBEsol": -0.81, "RPBE": -0.74}, "agreement": "The methods agree on the sign. In r²SCAN, PBEsol and RPBE that flux has a lower activation energy along the boundary. They span 0.16 eV, or 18% of the largest."}, "log10_rates": {"about": "The common logarithm of (kT/h) exp(−E/kT), per second, with that migration barrier as E. The prefactor is assumed, and entropies and correlation are left out, so it may be off by a few powers of ten. It's for a defect that is already there.", "at_100_C": {"easiest direction": {"r²SCAN": -37.6, "PBEsol": -36.4, "RPBE": -31.5, "spread": 6.1}, "perfect crystal": {"r²SCAN": -37.5, "PBEsol": -35.1, "RPBE": -30.3, "spread": 7.2}}, "at_400_C": {"easiest direction": {"r²SCAN": -14.9, "PBEsol": -14.2, "RPBE": -11.5, "spread": 3.4}, "perfect crystal": {"r²SCAN": -14.8, "PBEsol": -13.4, "RPBE": -10.8, "spread": 4.0}}}}, "structures": {"of": "Nb in place of Rh, with one Rh vacancy, at the boundary, relaxed in r²SCAN", "cell_A": [[8.4246, 5.159, 0.0], [-8.4246, 5.159, 0.0], [0.0, 0.0, 29.5467]], "boundary_at_z_A": 14.77, "symbols": "Al Al Al Al Al Al Al Al Al Al Al Al Rh Rh Rh Rh Rh Rh Rh Rh Rh Rh Rh Rh Al Al Al Al Al Al Al Al Al Al Al Al Al Al Al Al Al Al Al Al Al Al Al Al Al Al Al Al Al Al Al Al Al Al Al Al Al Al Al Al Al Al Al Al Al Al Al Al Al Al Al Al Al Al Al Al Al Al Al Al Al Al Al Al Al Al Al Al Al Al Al Al Al Al Al Al Al Al Al Al Al Al Al Al Rh Rh Rh Rh Rh Rh Rh Rh Rh Rh Rh Rh Rh Rh Rh Rh Rh Rh Rh Rh Rh Rh Rh Rh Rh Rh Rh Rh Rh Rh Rh Rh Rh Rh Rh Rh Rh Rh Rh Rh Rh Rh Rh Rh Rh Rh Rh Rh Rh Rh Rh Rh Rh Rh Rh Rh Rh Rh Rh Rh Rh Rh Rh Rh Rh Rh Rh Rh Rh Rh Rh Rh Rh Rh Rh Rh Rh Rh Rh Rh Rh Rh Nb", "lowest_form_A": [[-2.11, 5.2, 0.0], [-4.21, 6.93, 1.34], [-4.21, 6.93, 28.21], [2.11, 0.04, 0.0], [0.0, 1.77, 1.34], [0.0, 1.77, 28.21], [2.11, 5.2, 0.0], [0.0, 6.93, 1.34], [0.0, 6.93, 28.21], [6.32, 5.2, 0.0], [4.21, 6.93, 1.34], [4.21, 6.93, 28.21], [-2.11, 7.79, 0.0], [-4.21, 9.49, 1.37], [-4.21, 9.49, 28.17], [2.11, 2.63, 0.0], [0.0, 4.33, 1.37], [0.0, 4.33, 28.17], [2.11, 7.79, 0.0], [0.0, 9.49, 1.37], [0.0, 9.49, 28.17], [6.32, 7.79, 0.0], [4.21, 9.49, 1.37], [4.21, 9.49, 28.17], [-2.11, 8.62, 2.48], [-4.21, 5.17, 3.73], [-2.1, 6.88, 4.94], [-4.21, 8.59, 6.18], [-2.1, 5.14, 7.37], [-4.22, 6.85, 8.6], [-2.11, 8.57, 9.82], [-4.21, 10.28, 11.04], [-2.1, 6.82, 12.16], [-4.25, 8.59, 13.41], [-2.09, 10.26, 14.74], [-4.23, 8.65, 16.11], [-2.09, 6.88, 17.39], [-4.2, 10.33, 18.5], [-2.1, 8.62, 19.72], [-4.21, 6.89, 20.95], [-2.1, 5.17, 22.18], [-4.21, 8.62, 23.37], [-2.1, 6.9, 24.6], [-4.21, 5.18, 25.82], [-2.1, 8.62, 27.06], [2.11, 3.46, 2.48], [0.0, 0.01, 3.73], [2.11, 1.72, 4.94], [0.0, 3.44, 6.17], [2.1, -0.01, 7.4], [0.0, 1.7, 8.61], [2.1, 3.41, 9.83], [0.01, 5.12, 11.05], [2.06, 1.64, 12.35], [0.01, 3.28, 13.45], [2.06, 5.16, 14.77], [0.02, 3.4, 16.11], [2.12, 1.72, 17.22], [0.01, 5.17, 18.5], [2.11, 3.46, 19.72], [0.01, 1.74, 20.94], [2.11, 0.02, 22.16], [0.0, 3.46, 23.38], [2.11, 1.74, 24.6], [0.0, 0.02, 25.82], [2.11, 3.46, 27.06], [2.11, 8.62, 2.48], [0.0, 5.17, 3.73], [2.11, 6.88, 4.94], [0.0, 8.6, 6.18], [2.11, 5.15, 7.39], [0.01, 6.86, 8.6], [2.12, 8.57, 9.83], [0.0, 10.32, 11.13], [2.1, 6.84, 12.3], [0.04, 8.64, 13.41], [2.16, 10.33, 14.75], [0.06, 8.62, 16.1], [2.1, 6.88, 17.25], [0.01, 10.34, 18.46], [2.12, 8.62, 19.72], [0.01, 6.9, 20.95], [2.11, 5.18, 22.16], [0.0, 8.62, 23.37], [2.11, 6.9, 24.6], [0.0, 5.18, 25.82], [2.11, 8.62, 27.06], [6.32, 8.62, 2.48], [4.22, 5.17, 3.73], [6.32, 6.88, 4.94], [4.22, 8.59, 6.17], [6.33, 5.14, 7.39], [4.22, 6.85, 8.6], [6.33, 8.56, 9.82], [4.22, 10.27, 11.04], [6.38, 6.8, 12.33], [4.21, 8.54, 13.41], [6.34, 10.09, 14.76], [4.2, 8.6, 16.11], [6.34, 6.87, 17.24], [4.22, 10.33, 18.5], [6.32, 8.61, 19.72], [4.22, 6.89, 20.95], [6.32, 5.18, 22.16], [4.22, 8.62, 23.37], [6.32, 6.9, 24.6], [4.22, 5.18, 25.82], [6.32, 8.62, 27.07], [-2.1, 6.05, 2.51], [-4.21, 7.74, 3.78], [-2.1, 9.46, 4.96], [-4.21, 6.01, 6.17], [-2.11, 7.72, 7.38], [-4.21, 9.44, 8.6], [-2.1, 5.98, 9.79], [-4.23, 7.69, 10.98], [-2.11, 9.4, 12.24], [-4.16, 6.0, 13.38], [-4.14, 6.06, 16.16], [-2.1, 9.47, 17.27], [-4.21, 7.75, 18.56], [-2.1, 6.02, 19.76], [-4.2, 9.48, 20.95], [-2.1, 7.76, 22.17], [-4.21, 6.04, 23.37], [-2.1, 9.48, 24.59], [-4.21, 7.76, 25.77], [-2.1, 6.06, 27.04], [2.11, 0.89, 2.51], [0.0, 2.58, 3.78], [2.11, 4.3, 4.96], [0.0, 0.85, 6.18], [2.11, 2.56, 7.39], [0.0, 4.29, 8.58], [2.09, 0.82, 9.83], [0.01, 2.55, 11.01], [2.1, 4.24, 12.26], [2.14, 2.58, 14.78], [0.03, 0.84, 16.07], [2.11, 4.3, 17.3], [0.01, 2.6, 18.55], [2.11, 0.88, 19.72], [0.01, 4.32, 20.96], [2.11, 2.6, 22.16], [0.0, 0.88, 23.37], [2.11, 4.32, 24.59], [0.0, 2.6, 25.77], [2.11, 0.9, 27.04], [2.11, 6.05, 2.51], [0.0, 7.75, 3.77], [2.11, 9.46, 4.96], [0.0, 6.01, 6.17], [2.11, 7.72, 7.39], [0.0, 9.44, 8.6], [2.11, 5.99, 9.82], [0.01, 7.72, 10.99], [2.12, 9.41, 12.25], [-0.04, 6.01, 13.38], [2.13, 7.73, 14.76], [-0.04, 6.04, 16.16], [2.12, 9.46, 17.28], [0.01, 7.76, 18.56], [2.11, 6.04, 19.73], [0.01, 9.48, 20.94], [2.11, 7.76, 22.16], [0.01, 6.04, 23.38], [2.11, 9.48, 24.59], [0.0, 7.76, 25.77], [2.11, 6.06, 27.04], [6.32, 6.05, 2.51], [4.21, 7.74, 3.78], [6.32, 9.46, 4.95], [4.22, 6.01, 6.18], [6.32, 7.72, 7.39], [4.22, 9.44, 8.59], [6.34, 5.98, 9.82], [4.24, 7.69, 10.98], [6.34, 9.38, 12.25], [4.21, 6.0, 13.39], [6.28, 7.65, 14.78], [4.19, 6.05, 16.15], [6.32, 9.43, 17.3], [4.22, 7.76, 18.55], [6.33, 6.03, 19.72], [4.22, 9.48, 20.96], [6.32, 7.75, 22.16], [4.22, 6.03, 23.37], [6.32, 9.48, 24.6], [4.21, 7.76, 25.77], [6.32, 6.06, 27.04], [-2.1, 7.54, 14.76]], "top_of_the_easiest_route_A": [[-2.11, 5.2, 0.0], [-4.21, 6.93, 1.34], [-4.21, 6.93, 28.21], [2.11, 0.04, 0.0], [0.0, 1.77, 1.34], [0.0, 1.77, 28.21], [2.11, 5.2, 0.0], [0.0, 6.93, 1.34], [0.0, 6.93, 28.21], [6.32, 5.2, 0.0], [4.21, 6.93, 1.34], [4.21, 6.93, 28.21], [-2.11, 7.79, 0.0], [-4.21, 9.49, 1.37], [-4.21, 9.49, 28.17], [2.11, 2.63, 0.0], [0.0, 4.33, 1.37], [0.0, 4.33, 28.17], [2.11, 7.79, 0.0], [0.0, 9.49, 1.37], [0.0, 9.49, 28.17], [6.32, 7.79, 0.0], [4.21, 9.49, 1.37], [4.21, 9.49, 28.17], [-2.1, 8.61, 2.48], [-4.21, 5.16, 3.72], [-2.1, 6.86, 4.94], [-4.2, 8.57, 6.17], [-2.09, 5.12, 7.38], [-4.19, 6.82, 8.6], [-2.09, 8.52, 9.83], [-4.18, 10.21, 11.03], [-2.11, 6.79, 12.39], [-4.17, 8.44, 13.45], [-2.1, 10.22, 14.78], [-4.35, 8.85, 16.13], [-2.02, 6.94, 17.51], [-4.22, 10.4, 18.51], [-2.12, 8.67, 19.75], [-4.23, 6.94, 20.95], [-2.11, 5.2, 22.19], [-4.22, 8.65, 23.38], [-2.11, 6.92, 24.61], [-4.22, 5.2, 25.82], [-2.11, 8.63, 27.07], [2.11, 3.45, 2.48], [0.01, -0.0, 3.72], [2.12, 1.7, 4.94], [0.01, 3.41, 6.17], [2.12, -0.05, 7.38], [0.02, 1.66, 8.58], [2.14, 3.37, 9.83], [0.02, 5.07, 11.02], [2.06, 1.68, 12.25], [0.05, 3.32, 13.41], [2.05, 5.17, 14.77], [0.01, 3.43, 16.12], [2.18, 1.72, 17.2], [-0.02, 5.21, 18.53], [2.1, 3.49, 19.73], [-0.0, 1.77, 20.96], [2.1, 0.05, 22.16], [-0.0, 3.48, 23.38], [2.1, 1.76, 24.61], [-0.0, 0.04, 25.82], [2.1, 3.47, 27.07], [2.11, 8.61, 2.48], [0.01, 5.16, 3.72], [2.11, 6.86, 4.94], [0.01, 8.57, 6.17], [2.12, 5.11, 7.38], [0.02, 6.82, 8.59], [2.11, 8.53, 9.83], [0.03, 10.22, 11.03], [2.15, 6.8, 12.27], [0.04, 8.47, 13.38], [1.85, 10.27, 14.91], [-0.01, 8.61, 16.18], [2.09, 6.93, 17.26], [-0.03, 10.37, 18.54], [2.11, 8.66, 19.76], [-0.01, 6.92, 20.98], [2.1, 5.21, 22.17], [-0.0, 8.65, 23.38], [2.1, 6.92, 24.61], [-0.0, 5.2, 25.83], [2.1, 8.63, 27.07], [6.32, 8.61, 2.48], [4.22, 5.16, 3.72], [6.33, 6.86, 4.93], [4.22, 8.57, 6.16], [6.33, 5.11, 7.37], [4.23, 6.81, 8.58], [6.34, 8.53, 9.81], [4.26, 10.22, 10.97], [6.34, 6.77, 12.27], [4.27, 8.23, 13.44], [6.63, 10.15, 14.7], [4.19, 8.79, 16.05], [6.29, 6.95, 17.28], [4.21, 10.41, 18.43], [6.31, 8.66, 19.71], [4.2, 6.94, 20.95], [6.31, 5.21, 22.18], [4.21, 8.65, 23.38], [6.32, 6.92, 24.61], [4.21, 5.2, 25.82], [6.32, 8.63, 27.07], [-2.1, 6.04, 2.51], [-4.21, 7.73, 3.77], [-2.1, 9.44, 4.95], [-4.2, 5.98, 6.17], [-2.09, 7.7, 7.38], [-4.19, 9.39, 8.6], [-2.08, 5.94, 9.8], [-4.18, 7.61, 11.04], [-2.06, 9.34, 12.24], [-3.19, 6.88, 15.44], [-2.14, 9.47, 17.27], [-4.22, 7.8, 18.52], [-2.13, 6.05, 19.8], [-4.22, 9.53, 20.96], [-2.12, 7.79, 22.18], [-4.22, 6.06, 23.38], [-2.11, 9.5, 24.6], [-4.22, 7.77, 25.78], [-2.11, 6.07, 27.04], [2.11, 0.88, 2.51], [0.01, 2.57, 3.77], [2.12, 4.28, 4.95], [0.01, 0.82, 6.17], [2.12, 2.54, 7.38], [0.02, 4.24, 8.58], [2.13, 0.79, 9.8], [0.01, 2.5, 10.98], [2.15, 4.19, 12.23], [-0.01, 0.75, 13.39], [2.08, 2.57, 14.8], [-0.04, 0.88, 16.21], [2.05, 4.34, 17.31], [-0.01, 2.64, 18.56], [2.11, 0.92, 19.72], [-0.01, 4.35, 20.96], [2.1, 2.63, 22.17], [-0.0, 0.9, 23.38], [2.1, 4.34, 24.6], [-0.0, 2.61, 25.78], [2.1, 0.91, 27.04], [2.11, 6.04, 2.51], [0.01, 7.73, 3.77], [2.12, 9.44, 4.95], [0.01, 5.98, 6.17], [2.12, 7.69, 7.37], [0.02, 9.4, 8.58], [2.13, 5.95, 9.8], [0.01, 7.65, 10.97], [2.17, 9.39, 12.24], [0.07, 5.94, 13.32], [2.08, 7.75, 14.78], [-0.05, 6.11, 16.18], [2.08, 9.48, 17.36], [0.0, 7.79, 18.62], [2.1, 6.07, 19.74], [-0.0, 9.52, 20.97], [2.1, 7.79, 22.18], [-0.0, 6.06, 23.39], [2.1, 9.5, 24.6], [-0.0, 7.77, 25.78], [2.1, 6.06, 27.04], [6.32, 6.04, 2.51], [4.22, 7.73, 3.77], [6.33, 9.44, 4.95], [4.22, 5.98, 6.17], [6.34, 7.7, 7.36], [4.23, 9.39, 8.57], [6.34, 5.96, 9.78], [4.24, 7.65, 10.98], [6.32, 9.35, 12.26], [4.25, 5.8, 13.41], [6.38, 7.65, 14.77], [4.2, 6.15, 16.16], [6.29, 9.54, 17.24], [4.2, 7.84, 18.54], [6.3, 6.08, 19.74], [4.2, 9.52, 20.96], [6.31, 7.79, 22.17], [4.21, 6.06, 23.38], [6.32, 9.5, 24.6], [4.21, 7.77, 25.78], [6.32, 6.06, 27.04], [-4.34, 5.69, 13.67]]}, "notes_on_the_results": {"doubts": ["For Nb in place of Rh, with one Rh vacancy, at the boundary: its route along [11-1] passes a form with an atom on another element's site, and such routes weren't sought systematically.", "For Nb in place of Rh, with one Rh vacancy, at the boundary: the final single point at its highest point along [11-1] is magnetic, which lowers it by 0.06 eV in r²SCAN, and it wasn't relaxed in that state.", "For Nb in place of Rh, with one Rh vacancy, in the perfect crystal: the final single point at its lowest form is magnetic, which lowers it by 0.11 eV in r²SCAN, and it wasn't relaxed in that state."]}, "run_times": ["search for forms and paths on the learned potential PET-MAD (191 atoms): 4,023 s on 16 vCPUs (AMD EPYC 9755).", "r²SCAN relaxations of forms, paths and saddles in the DFT code, 12 runs (191 atoms): 16 to 122 s each on one H100.", "force constants on the learned potential PET-MAD, from which DFT's optimiser starts, 8 runs (191 atoms): 44 to 275 s each on 8 vCPUs (AMD EPYC 9755).", "search for forms and paths on the learned potential PET-MAD, 12 runs (127 to 191 atoms): 1 to 636 s each on 8 vCPUs (AMD EPYC 9755).", "r²SCAN single point, with a search for lower electronic states, in the DFT code, 19 runs (127 to 432 atoms): 25 to 126 s each on one H100.", "PBEsol stresses of the perfect crystal, for its lattice, in the DFT code (2 atoms): 10 s on 16 vCPUs (AMD EPYC).", "PBEsol single point, with a search for lower electronic states, in the DFT code, 5 runs (127 to 191 atoms): 19 to 27 s each on one H100.", "RPBE stresses of the perfect crystal, for its lattice, in the DFT code (2 atoms): 8 s on 16 vCPUs (AMD EPYC).", "RPBE single point, with a search for lower electronic states, in the DFT code, 5 runs (127 to 191 atoms): 22 to 40 s each on one H100.", "r²SCAN single point, with a search for lower electronic states, in the DFT code, 2 runs (128 to 192 atoms): 207 to 923 s each on 16 vCPUs (AMD EPYC).", "PBEsol single point, with a search for lower electronic states, in the DFT code, 2 runs (128 to 192 atoms): 87 to 437 s each on 16 vCPUs (AMD EPYC).", "RPBE single point, with a search for lower electronic states, in the DFT code, 2 runs (128 to 192 atoms): 80 to 378 s each on 16 vCPUs (AMD EPYC).", "r²SCAN relaxations of forms, paths and saddles in the DFT code, 4 runs (127 atoms): 452 to 1,046 s each on 8 vCPUs (AMD EPYC 9755).", "r²SCAN relaxation (127 atoms): 424 s on 8 vCPUs (AMD EPYC 9755).", "r²SCAN relaxation (431 atoms): 28 s on one H100."]}